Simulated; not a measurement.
{"conductor": "CoSi2 (fluorite)", "boundary": "Σ3 (112)[1-10] symmetric tilt boundary", "disorientation_deg": 60.0, "guest": "F as an interstitial", "series": ["The resistance that guests add to the Σ3 (112)[1-10] symmetric tilt boundary of CoSi2 (fluorite)", "The resistance that F adds to conductors' grain boundaries"], "method": "Landauer transmission at zero bias between two semi-infinite perfect crystals, from plane-wave PAW DFT in our DFT code, in r²SCAN, PBEsol and LAK (the meta-GGA of Lebeda, Aschebrock and Kümmel), all on one structure. The junction's potential comes from a slab of 136 atoms, with about 15 Å or more of each crystal, k-points that span 38 Å or more, a Gaussian smearing of 0.1 eV and no search for lower electronic states. Each crystal's potential comes from a bulk run of its own. The plane waves fade out smoothly around 570 eV in r²SCAN, 510 eV in PBEsol and 570 eV in LAK. The conductance per area, G, is averaged over the electrons' energies at 300 K, with the atoms at rest, and is summed over 621 inequivalent k-points in r²SCAN, which the program refined. With G₁ and G₂ the perfect crystals' ballistic conductances, the specific resistance is 1/G − (1/G₁ + 1/G₂)/2, a formula that takes the arriving electrons' directions to be randomised. 1 fΩ m² is 10⁻¹⁵ Ω m². Those sizes and methods are of the cell with 2.89 guests per nm². The clean boundary has the same cutoffs, in its own repeat.", "structure_found_by": "The clean boundary is flat, ordered and at 0 K. 869 trials on interatomic potentials, ranked by the learned potential PET-MAD, proposed its forms, at the crystal's own composition. r²SCAN relaxed the best in a periodic bicrystal, whose boundaries are about 12 Å apart, and this is the lowest that ended soundly, or the simplest that ties with it. It was then set between two perfect crystals at r²SCAN's lattice, which were held at the offset of that bicrystal's grains, and r²SCAN relaxed the 19 Å between them again, in a slab with about 7 Å or more of each. At 0.96 guests per nm², a learned potential proposed the guest's sites, r²SCAN relaxed 9 of them, and the lowest sound one was taken. Each denser cell starts from that site in a smaller repeat, with no new search, so it needn't be the lowest form at its coverage, and whether it would form wasn't calculated. Every cell was relaxed as a bicrystal with guests at one of its two boundaries, whose grains could part and slide, and then between perfect crystals as the clean one was. The guests are an ordered array, and not a random one. The dilute guest had no moment over 0.1 μB, so no cell has spin.", "tests": "On 15 ordered grain boundaries in 11 conductors, 25 Å of each crystal in the slab changed the resistance by at most 0.5%. Relaxing a region about 10 Å thicker around each of those boundaries changed its resistance by at most 2%. As a second code, SIESTA with TBtrans repeated 200 of our smaller ordered boundaries in PBEsol, on the same structures and by the same formula. Of those, 95 had a guest, and 183 were drawn at random. It gave no result on 2 more. Our DFT code's whole resistance differed from SIESTA's by a median 1.3%, and by at most 20%. In seven null tests, in which the guest was the host's own atom in a shaken supercell, the resistance came within 1.5% of the clean boundary's, and our margin for a real change is twice that. Without the refined run, what the guests add in the main method moved by a median 0.2% of the clean boundary's resistance, and by at most 3%, in 51 cells of 19 cases. A null test at copper's coherent twin was then 3.6% off, so without that run the margin is 7% at a boundary that reflects under a tenth.", "lab_check": "We found no usable measurement of what a known amount of an impurity adds to a boundary's resistance. On elemental metals' clean boundaries this method missed its lab check, as in earlier studies, since real polycrystals resisted up to several times as much.", "the_dilute_site": {"about": "In r²SCAN, PBEsol and RPBE, on r²SCAN's structures, scaled to each method's lattice, at a fixed length and at 0 K. A negative energy favours the boundary over the guest's lowest such site in the bulk. That form was also relaxed in a larger cell, of 324 sites, and these energies count from there. In 20 tests, twice the area moved such an energy by about 0.04 eV on average (3 to 6% of the mean size), and by 0.2 eV at most. The lab check above isn't of these energies.", "sort": "an added atom", "distance_from_the_boundary's_plane_A": 0.0, "segregation_energy_eV": {"r²SCAN": -1.34, "PBEsol": -1.44, "RPBE": -1.31}}, "by_coverage": [{"guests_per_nm2": 0.96, "guests'_spacing_along_their_rows_and_between_those_A": [9.2, 11.3], "doubts": ["Some of these results are doubtful; see the notes after them."], "results": {"r²SCAN": {"specific_resistance_fOhm_m2": 1.81, "conductance_per_fOhm_m2": 0.3287, "perfect_crystal's_ballistic_conductance_per_fOhm_m2": 0.811, "percent_of_channels_reflected": 59.4, "program's_estimate_of_the_k_sum's_error_in_the_conductance_percent": 0.6}, "PBEsol": {"specific_resistance_fOhm_m2": 1.7, "conductance_per_fOhm_m2": 0.3422, "perfect_crystal's_ballistic_conductance_per_fOhm_m2": 0.817, "percent_of_channels_reflected": 58.1, "program's_estimate_of_the_k_sum's_error_in_the_conductance_percent": 0.7}, "LAK": {"specific_resistance_fOhm_m2": 1.91, "conductance_per_fOhm_m2": 0.3171, "perfect_crystal's_ballistic_conductance_per_fOhm_m2": 0.806, "percent_of_channels_reflected": 60.7, "program's_estimate_of_the_k_sum's_error_in_the_conductance_percent": 0.7}}, "clean_boundary's_specific_resistance_fOhm_m2": {"r²SCAN": 1.71, "PBEsol": 1.6, "LAK": 1.8}, "added_resistance_fOhm_m2": {"r²SCAN": 0.1, "PBEsol": 0.09, "LAK": 0.11}, "added_as_percent_of_the_clean": {"r²SCAN": 6, "PBEsol": 6, "LAK": 6}, "agreement": "All 3 methods with a value have it raise the resistance, by 6%.", "in_r²SCAN": {"guest's_neighbours_within_1.25_times_its_shortest_bonds_A": {"Si": [1.88, 1.88]}, "widening_over_the_clean_boundary_A": -0.01, "grains'_slide_from_the_start_A": 0.01, "largest_change_in_a_distance_under_3.5_A_from_the_start_A": 0.04, "guest's_Bader_charge_e": -0.96}, "notes_on_the_results": {"doubts": ["In r²SCAN and PBEsol and LAK this cell or the clean one lacks the second, refined self-consistent run, so their difference is less sure."]}}, {"guests_per_nm2": 2.89, "guests'_spacing_along_their_rows_and_between_those_A": [3.8, 9.2], "doubts": ["Some of these results are doubtful; see the notes after them."], "results": {"r²SCAN": {"specific_resistance_fOhm_m2": 2.89, "conductance_per_fOhm_m2": 0.2427, "perfect_crystal's_ballistic_conductance_per_fOhm_m2": 0.812, "percent_of_channels_reflected": 70.1, "program's_estimate_of_the_k_sum's_error_in_the_conductance_percent": 0.8}, "PBEsol": {"specific_resistance_fOhm_m2": 2.7, "conductance_per_fOhm_m2": 0.2551, "perfect_crystal's_ballistic_conductance_per_fOhm_m2": 0.817, "percent_of_channels_reflected": 68.8, "program's_estimate_of_the_k_sum's_error_in_the_conductance_percent": 0.8}, "LAK": {"specific_resistance_fOhm_m2": 3.09, "conductance_per_fOhm_m2": 0.2309, "perfect_crystal's_ballistic_conductance_per_fOhm_m2": 0.807, "percent_of_channels_reflected": 71.4, "program's_estimate_of_the_k_sum's_error_in_the_conductance_percent": 0.7}}, "clean_boundary's_specific_resistance_fOhm_m2": {"r²SCAN": 1.71, "PBEsol": 1.6, "LAK": 1.8}, "added_resistance_fOhm_m2": {"r²SCAN": 1.18, "PBEsol": 1.09, "LAK": 1.29}, "added_as_percent_of_the_clean": {"r²SCAN": 69, "PBEsol": 68, "LAK": 71}, "agreement": "All 3 methods with a value have it raise the resistance, by 68% to 71%.", "in_r²SCAN": {"guest's_neighbours_within_1.25_times_its_shortest_bonds_A": {"Si": [1.75, 2.15, 2.35]}, "widening_over_the_clean_boundary_A": 0.01, "grains'_slide_from_the_start_A": 0.07, "largest_change_in_a_distance_under_3.5_A_from_the_start_A": 0.49, "guest's_Bader_charge_e": -0.95}, "notes_on_the_results": {"doubts": ["In r²SCAN and PBEsol and LAK this cell or the clean one lacks the second, refined self-consistent run, so their difference is less sure."]}}], "the_boundary": {"about": "In r²SCAN, for the clean boundary in the periodic bicrystal. A bond joins unlike atoms within 2.88 Å. An atom is disturbed if its neighbours lie, as a root mean square, over a tenth of the shortest bond from their places in either grain.", "lattice_constants_A": [5.316, 5.316, 5.316], "energy_J_m2": 0.712, "excess_volume_A3_per_A2": 0.14, "repeat's_area_A2": 34.6, "the_boundary's_plane_is": "no mirror or glide plane", "disturbed_atoms_per_nm2": 43.3, "net_bonds_missing_per_nm2": 2.9, "shortest_distances_A": {"bicrystal": {"Co–Co": 2.41, "Co–Si": 2.22, "Si–Si": 2.42}, "bulk": {"Co–Co": 3.76, "Co–Si": 2.3, "Si–Si": 2.66}}}, "structure_at_2.89_guests_per_nm2": {"guest's_place_among_the_atoms_between_counted_from_0": 26, "repeat_in_the_plane_A": [[3.7587, 0.0, 0.0], [0.0, 9.2068, 0.0]], "lower_crystal": {"fills_the_heights_below_A": 2.7, "vectors_A": [[-3.7587, 0.0, 0.0], [0.0, -9.2068, 0.0], [1.8793, -3.0689, 1.085]], "atoms_A": [["Co", 2.82, 4.952, 4.327], ["Si", 2.82, 5.72, 6.497], ["Si", 2.82, 7.254, 10.837]]}, "atoms_between_A": [["Si", 0.941, 1.115, 3.247], ["Si", 0.941, 5.715, 3.246], ["Co", 0.941, 8.019, 3.24], ["Si", 2.82, 7.244, 4.321], ["Si", 2.821, 2.632, 4.341], ["Co", 2.821, 4.935, 4.317], ["Si", 0.941, 4.163, 5.393], ["Si", 0.938, 8.773, 5.413], ["Co", 0.942, 1.861, 5.439], ["Si", 2.82, 5.703, 6.477], ["Co", 2.816, 8.007, 6.496], ["Si", 2.822, 1.111, 6.535], ["Co", 0.942, 4.925, 7.553], ["Si", 0.937, 7.254, 7.571], ["Si", 0.945, 2.613, 7.618], ["Si", 2.821, 4.161, 8.64], ["Si", 2.811, 8.8, 8.641], ["Co", 2.827, 1.862, 8.755], ["Si", 0.937, 5.685, 9.651], ["Co", 0.929, 8.02, 9.803], ["Si", 0.953, 1.119, 9.911], ["Si", 2.802, 7.131, 10.541], ["Co", 2.821, 4.979, 10.824], ["Si", 2.835, 2.627, 10.863], ["Si", 0.946, 4.204, 11.718], ["Si", 0.795, 8.535, 12.012], ["F", 2.881, 9.057, 12.107], ["Co", 0.962, 2.042, 12.15], ["Si", 2.831, 6.335, 13.005], ["Co", 2.831, 4.014, 13.089], ["Si", 2.84, 1.818, 13.388], ["Co", 0.953, 7.269, 13.986], ["Si", 0.954, 4.945, 14.241], ["Si", 0.976, 0.379, 14.27], ["Si", 2.835, 7.952, 15.247], ["Si", 2.84, 3.4, 15.342], ["Co", 2.85, 1.031, 15.393], ["Si", 0.959, 6.5, 16.296], ["Co", 0.961, 4.184, 16.373], ["Si", 0.966, 1.861, 16.457], ["Co", 2.838, 7.217, 17.421], ["Si", 2.84, 4.928, 17.484], ["Si", 2.842, 0.31, 17.542], ["Si", 0.96, 7.982, 18.541], ["Si", 0.961, 3.404, 18.565], ["Co", 0.963, 1.089, 18.601], ["Si", 2.842, 1.877, 19.659], ["Si", 2.84, 6.48, 19.631], ["Co", 2.84, 4.174, 19.65], ["Si", 0.961, 4.942, 20.729], ["Si", 0.961, 0.331, 20.762], ["Co", 0.961, 7.242, 20.725]], "upper_crystal": {"fills_the_heights_above_A": 21.28, "vectors_A": [[3.7587, 0.0, 0.0], [0.0, 9.2068, 0.0], [-1.8793, 3.0689, 1.085]], "atoms_A": [["Co", 0.961, 10.317, 12.057], ["Si", 0.961, 9.55, 14.227], ["Si", 0.961, 8.016, 18.567]]}}, "run_times": ["r²SCAN relaxation between two leads, in our DFT code (87 atoms): 24 s on one H200.", "r²SCAN relaxation of a bicrystal and its third vector, in our DFT code, 2 runs (198 to 199 atoms): 14 to 17 s each on one H100.", "r²SCAN relaxation between two leads, in our DFT code, 2 runs (88 to 262 atoms): 122 to 1,588 s each on 32 vCPUs (Intel Xeon).", "r²SCAN transmission in our DFT code, 3 runs (135 to 406 atoms): 66 to 519 s each on one H100.", "PBEsol transmission in our DFT code, 3 runs (135 to 406 atoms): 67 to 420 s each on one H100.", "LAK transmission in our DFT code, 3 runs (135 to 406 atoms): 63 to 531 s each on one H100.", "r²SCAN relaxation of a bicrystal and its third vector, in our DFT code, 2 runs (66 to 67 atoms): 97 to 481 s each on 16 vCPUs (Intel Xeon)."]}